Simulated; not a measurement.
{"material": "amorphous SiO₂/largely crystalline HfO₂ with an oxide layer of Bi, at 3.6×10¹⁴ cations/cm²", "family": "thinner and thicker dipole layers between amorphous silica and largely crystalline hafnia", "design": {"dopant": "Bi", "codopant": null, "share": 50, "cations": 4}, "added_cations_1e14_per_cm2": {"Bi": 3.63}, "method": "Learned potentials made this structure. NEP89 quenched the two films, and PET-MAD relaxed them, and then, with every mass set to 25 u, melted the middle of the stack at 5000 K, held it at 3200 K for 4.5 ps, cooled it to 1400 K in 9 ps and then to 100 K, and relaxed it. r²SCAN at 500 eV (PAW, Γ point, dipole correction) then relaxed it for up to 12 steps, towards 0.12 eV/Å. Atoms tagged 0 stayed where the potentials put them, and those tagged 2 moved as one body. The undoped stacks' and crystalline oxides' values were calculated beforehand in the DFT code, with the same PAW files. A threshold shift is the vacuum step of a blank, which is the same stack with a layer of HfO₂, less this stack's. The blank's layer has as many cations as this one. What HSE06 adds to the blank is taken from a blank with eight. No cell was tested for whether bonds still join the silica to the hafnia.", "check_against_measurements": "At this dose the method failed its check. With La, Al and Y, mean shifts from the blank were 0.165 V off, where predicting no shift gives 0.166, though the three came out in the measured order. From the stack with no layer, which wasn't the check's zero, they were 0.05 V off. The measured values were interpolated or scaled from other doses, and the other elements and quantities are unchecked at this one. No measured shift was compared for Bi.", "limits": "There is no silicon channel, gate metal or fixed charge, and the layer was put at the interface by hand. The potentials have no explicit long-range electrostatics. PET-MAD's energies favour large dipoles more than r²SCAN's do, so it probably exaggerates differences between layers. The slab's free faces can set its gap. The melt's height is fixed by an assumed volume for each oxide, which the added thickness mostly repeats.", "note": "This is one small glass. Its step scatters from glass to glass by 0.6 to 1.2 V, depending on the layer, so only the mean of many is a prediction. A state's shares are as the DFT code divides it among the atoms, and another division would give other shares.", "zero_of_the_shifts": "The blank only adds HfO₂ to HfO₂, which should shift nothing, yet its vacuum step lies 0.21 ± 0.05 V from that of the stack with no layer, for an unknown cause. So the zero of these shifts is unsure by about that much, and those from the blank were mostly more negative than the measured ones.", "threshold_shift_of_all_cells_V": {"mean": -0.483, "standard_error": 0.069, "cells": 128, "mean_from_the_stack_with_no_layer": -0.269}, "r2SCAN": {"vacuum_step_hafnia_less_silica_eV": -0.817, "slab_gap_eV": 3.715, "highest_filled_state_shares": {"O": 0.94, "Si": 0.0, "Hf": 0.04, "Bi": 0.01}, "lowest_empty_state_shares": {"O": 0.39, "Si": 0.02, "Hf": 0.13, "Bi": 0.46}, "threshold_shift_V": -0.355, "largest_force_left_eV_per_angstrom": 0.091, "dopants": {"Bi": {"effective_coordination_number": 3.58, "oxygen_bond_angstrom": 2.177, "share_of_its_oxygens_on_Si": 0.5, "share_of_its_oxygens_on_Hf": 0.62}}, "Si_O_Si_bridges": 42, "oxygens_on_one_Si": 12, "O_O_bonds": 0}, "structure_from_the_learned_potentials": {"cell_angstrom": [10.5, 10.5, 28.0], "elements": "O Si O Si O O O Si O O Si Si O O Si Si O Si O Si O O O O O O Si O O Si Si O Si O O O O O O O O O Si O Si Si Si Si O O O O O O O O Si Si O O O O Si Si O O Si O O O O Si O O Hf O Hf O O O O O O O Hf Hf O Hf O O O O O O O O O O O Hf O Hf O O O Hf Hf O Hf O Hf O O O O Hf O O O O O Hf Hf Hf O Hf O Hf O O O O O Hf Hf O Hf Hf Hf O Hf O Hf O O O Bi Bi O Bi O O Bi O", "tags": "1001101011100111000101100011100111001000000110010111100010001011001111101211211111111112221221112222222121112221222121212221111122212112222111221111111111", "positions_angstrom": [[7.191, 3.501, 11.56], [8.084, 5.656, 6.522], [2.458, 1.23, 7.719], [0.516, 1.659, 11.827], [3.94, 5.937, 9.793], [4.621, 7.228, 5.428], [2.498, 3.059, 9.737], [8.967, 0.831, 7.107], [3.93, 6.912, 12.168], [5.544, 7.939, 10.241], [2.884, 3.381, 11.242], [7.81, 8.662, 6.724], [7.625, 8.585, 8.357], [8.445, 7.161, 10.502], [2.985, 6.246, 11.063], [6.486, 9.049, 9.484], [8.011, 5.58, 8.151], [2.859, 3.557, 5.69], [8.404, 7.239, 6.196], [4.571, 6.56, 16.272], [5.014, 1.647, 7.165], [8.86, 8.402, 12.926], [9.763, 2.439, 11.108], [6.356, 9.006, 6.092], [0.539, 3.223, 7.887], [4.599, 8.04, 7.891], [5.943, 2.51, 11.191], [9.148, 4.749, 10.358], [6.364, 7.063, 12.728], [5.016, 5.669, 5.842], [3.93, 6.607, 8.317], [7.333, 9.506, 10.813], [1.22, 7.402, 9.109], [2.455, 4.865, 11.696], [9.648, 1.973, 6.158], [4.716, 5.544, 7.42], [0.984, 0.674, 10.59], [10.43, 6.488, 8.875], [6.643, 5.344, 5.758], [5.637, 10.237, 8.681], [2.336, 6.854, 8.075], [2.965, 3.714, 7.301], [6.07, 1.26, 8.312], [9.498, 4.058, 16.303], [5.255, 7.886, 11.876], [10.417, 3.417, 6.368], [4.815, 8.59, 6.362], [8.583, 8.568, 11.343], [9.85, 0.458, 8.401], [9.802, 9.406, 10.74], [4.701, 7.817, 15.219], [1.979, 2.4, 12.133], [1.745, 7.175, 10.644], [3.967, 4.629, 5.095], [7.546, 1.38, 7.665], [0.984, 8.976, 8.967], [4.911, 9.31, 15.86], [3.644, 0.997, 6.577], [3.87, 9.921, 6.146], [9.304, 4.615, 6.138], [5.956, 1.29, 12.212], [1.226, 3.705, 5.386], [8.959, 6.046, 9.434], [8.841, 3.71, 11.53], [8.76, 9.914, 6.319], [3.258, 1.998, 5.33], [0.123, 10.183, 9.612], [4.755, 9.31, 12.314], [5.99, 2.198, 9.614], [6.032, 6.261, 16.918], [4.494, 3.278, 11.464], [2.073, 2.758, 8.253], [0.808, 5.564, 18.068], [3.214, 9.166, 21.084], [6.444, 2.594, 15.55], [5.522, 1.569, 17.09], [1.462, 8.052, 21.369], [2.665, 1.495, 16.279], [5.251, 0.002, 14.846], [7.036, 3.548, 17.309], [8.145, 1.931, 14.974], [8.722, 2.615, 19.211], [5.002, 7.963, 19.299], [6.981, 4.591, 14.916], [3.285, 8.796, 18.633], [3.685, 1.526, 18.228], [6.172, 9.129, 16.856], [10.213, 0.139, 22.472], [8.461, 4.237, 22.898], [4.96, 4.236, 22.905], [3.472, 9.518, 16.69], [8.464, 1.431, 22.847], [1.464, 9.491, 22.896], [1.394, 3.14, 19.197], [4.944, 2.751, 19.329], [2.152, 0.111, 18.553], [10.212, 9.167, 21.082], [8.461, 9.489, 22.898], [4.962, 6.68, 22.848], [3.214, 5.386, 22.474], [10.209, 1.39, 20.887], [3.214, 0.136, 22.475], [1.459, 6.681, 22.841], [10.466, 1.52, 17.357], [1.458, 1.432, 22.844], [9.761, 0.542, 18.919], [10.173, 3.829, 18.201], [7.801, 0.3, 18.614], [6.712, 0.137, 22.474], [3.215, 3.917, 21.083], [8.46, 2.801, 21.372], [10.364, 9.42, 17.899], [6.708, 3.918, 21.084], [3.214, 1.39, 20.892], [4.963, 9.488, 22.901], [1.278, 0.04, 16.664], [6.707, 6.64, 20.892], [4.836, 10.441, 18.948], [6.71, 9.168, 21.082], [1.519, 7.911, 19.222], [10.212, 6.639, 20.888], [8.461, 8.052, 21.372], [6.711, 5.386, 22.476], [7.832, 5.403, 16.726], [3.441, 3.634, 17.416], [10.076, 7.269, 18.439], [8.36, 8.134, 19.219], [3.058, 3.388, 15.506], [1.465, 4.239, 22.898], [3.213, 6.64, 20.89], [4.966, 1.431, 22.85], [4.705, 2.802, 14.461], [8.463, 6.678, 22.842], [9.842, 2.944, 14.523], [6.716, 2.096, 18.684], [10.213, 3.915, 21.083], [4.962, 8.05, 21.373], [1.464, 2.801, 21.37], [10.213, 5.387, 22.471], [9.207, 7.079, 16.448], [6.572, 9.126, 18.741], [4.082, 5.339, 15.267], [4.961, 2.8, 21.375], [6.711, 1.392, 20.89], [3.453, 6.901, 17.419], [0.646, 9.367, 15.193], [4.22, 0.59, 13.139], [2.77, 5.121, 18.859], [9.286, 4.124, 13.029], [5.545, 5.198, 13.444], [8.856, 5.433, 18.49], [1.253, 3.557, 14.87], [10.148, 7.704, 14.489], [0.02, 1.384, 13.332]]}, "structure_after_r2SCAN": {"cell_angstrom": [10.5, 10.5, 28.0], "elements": "O Si O Si O O O Si O O Si Si O O Si Si O Si O Si O O O O O O Si O O Si Si O Si O O O O O O O O O Si O Si Si Si Si O O O O O O O O Si Si O O O O Si Si O O Si O O O O Si O O Hf O Hf O O O O O O O Hf Hf O Hf O O O O O O O O O O O Hf O Hf O O O Hf Hf O Hf O Hf O O O O Hf O O O O O Hf Hf Hf O Hf O Hf O O O O O Hf Hf O Hf Hf Hf O Hf O Hf O O O Bi Bi O Bi O O Bi O", "tags": "1001101011100111000101100011100111001000000110010111100010001011001111101211211111111112221221112222222121112221222121212221111122212112222111221111111111", "positions_angstrom": [[7.174, 3.529, 11.513], [8.084, 5.656, 6.522], [2.458, 1.23, 7.719], [0.496, 1.646, 11.832], [3.929, 5.921, 9.787], [4.621, 7.228, 5.428], [2.458, 3.075, 9.737], [8.967, 0.831, 7.107], [3.911, 6.946, 12.144], [5.538, 7.918, 10.197], [2.858, 3.398, 11.235], [7.81, 8.662, 6.724], [7.625, 8.585, 8.357], [8.431, 7.132, 10.502], [2.977, 6.254, 11.053], [6.482, 9.043, 9.475], [8.011, 5.58, 8.151], [2.859, 3.557, 5.69], [8.404, 7.239, 6.196], [4.485, 6.609, 16.072], [5.014, 1.647, 7.165], [8.855, 8.387, 12.918], [9.724, 2.393, 11.108], [6.356, 9.006, 6.092], [0.539, 3.223, 7.887], [4.599, 8.04, 7.891], [5.93, 2.535, 11.152], [9.174, 4.718, 10.326], [6.349, 7.134, 12.685], [5.016, 5.669, 5.842], [3.93, 6.607, 8.317], [7.309, 9.479, 10.822], [1.216, 7.404, 9.104], [2.452, 4.88, 11.71], [9.648, 1.973, 6.158], [4.716, 5.544, 7.42], [0.973, 0.651, 10.608], [10.43, 6.488, 8.875], [6.643, 5.344, 5.758], [5.637, 10.237, 8.681], [2.336, 6.854, 8.075], [2.965, 3.714, 7.301], [6.07, 1.26, 8.312], [9.398, 4.116, 16.184], [5.228, 7.929, 11.829], [10.417, 3.417, 6.368], [4.815, 8.59, 6.362], [8.564, 8.543, 11.342], [9.85, 0.458, 8.401], [9.768, 9.385, 10.71], [4.607, 7.872, 15.029], [1.95, 2.42, 12.124], [1.736, 7.174, 10.636], [3.967, 4.629, 5.095], [7.546, 1.38, 7.665], [0.984, 8.976, 8.967], [4.833, 9.346, 15.7], [3.644, 0.997, 6.577], [3.87, 9.921, 6.146], [9.304, 4.615, 6.138], [5.951, 1.308, 12.158], [1.226, 3.705, 5.386], [8.963, 6.033, 9.432], [8.828, 3.692, 11.498], [8.76, 9.914, 6.319], [3.258, 1.998, 5.33], [0.111, 10.173, 9.614], [4.678, 9.359, 12.168], [5.984, 2.226, 9.581], [5.944, 6.305, 16.71], [4.47, 3.283, 11.404], [2.073, 2.758, 8.253], [0.74, 5.634, 17.918], [3.111, 9.244, 20.897], [6.369, 2.619, 15.404], [5.421, 1.641, 16.94], [1.358, 8.129, 21.182], [2.588, 1.548, 16.102], [5.203, 0.048, 14.708], [6.94, 3.617, 17.144], [8.072, 1.931, 14.892], [8.631, 2.694, 19.028], [4.907, 8.04, 19.117], [6.943, 4.599, 14.757], [3.196, 8.875, 18.45], [3.564, 1.609, 18.076], [6.085, 9.158, 16.698], [10.109, 0.216, 22.285], [8.358, 4.314, 22.711], [4.857, 4.313, 22.719], [3.39, 9.561, 16.507], [8.36, 1.508, 22.66], [1.361, 9.568, 22.709], [1.306, 3.166, 19.017], [4.835, 2.837, 19.15], [2.049, 0.176, 18.351], [10.108, 9.244, 20.896], [8.357, 9.566, 22.711], [4.858, 6.757, 22.662], [3.11, 5.464, 22.287], [10.106, 1.467, 20.701], [3.111, 0.213, 22.288], [1.356, 6.758, 22.654], [10.362, 1.589, 17.124], [1.355, 1.509, 22.658], [9.657, 0.632, 18.708], [10.097, 3.915, 18.068], [7.696, 0.384, 18.432], [6.609, 0.214, 22.288], [3.111, 3.994, 20.896], [8.357, 2.878, 21.185], [10.256, 9.507, 17.704], [6.605, 3.995, 20.898], [3.11, 1.467, 20.705], [4.859, 9.565, 22.715], [1.185, 0.091, 16.465], [6.603, 6.718, 20.706], [4.719, 10.512, 18.766], [6.606, 9.246, 20.895], [1.423, 7.995, 19.028], [10.108, 6.716, 20.701], [8.357, 8.129, 21.185], [6.607, 5.463, 22.289], [7.753, 5.456, 16.567], [3.341, 3.712, 17.23], [9.993, 7.35, 18.258], [8.272, 8.216, 19.033], [2.977, 3.428, 15.336], [1.361, 4.316, 22.711], [3.11, 6.717, 20.704], [4.862, 1.508, 22.664], [4.64, 2.832, 14.302], [8.36, 6.755, 22.655], [9.785, 2.938, 14.492], [6.609, 2.181, 18.518], [10.11, 3.992, 20.896], [4.859, 8.127, 21.186], [1.36, 2.878, 21.184], [10.11, 5.464, 22.284], [9.167, 7.119, 16.264], [6.486, 9.194, 18.574], [4.008, 5.382, 15.072], [4.858, 2.877, 21.188], [6.607, 1.469, 20.704], [3.369, 6.947, 17.22], [0.661, 9.322, 15.038], [4.172, 0.641, 13.025], [2.722, 5.226, 18.659], [9.267, 4.118, 12.991], [5.529, 5.24, 13.314], [8.77, 5.518, 18.327], [1.162, 3.671, 14.792], [10.208, 7.632, 14.368], [0.032, 1.368, 13.345]]}, "run_times": ["melt and quench of 2 cells with the learned potential PET-MAD, 64 runs (154 atoms): 1,754 to 5,091 s each on 4 vCPUs (AMD EPYC, Intel Xeon).", "r²SCAN relaxation, 128 runs (154 atoms): 95 to 1,143 s each on 16 vCPUs (AMD EPYC, Intel Xeon).", "HSE06 single point, 4 runs (154 atoms): 344 to 1,081 s each on 16 vCPUs (AMD EPYC, Intel Xeon)."]}